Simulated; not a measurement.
{"series": "Permittivity and gap: anatase TiO₂ with 1 M for Ti and 1 W for Ti in 8 formula units, in the lowest arrangement found, stress-free", "what_changes": "M", "about": "These values are gathered from the members' own records, and the series may have further members that aren't given here. A pair of members is compared in the methods that have both. The methods disagree on it if two put it in opposite orders, each by more than any stated margin, and it's otherwise too close to tell if one is within that margin. Signs are counted likewise. A percentage is null where the mean size is within the margin. Agreement between methods doesn't show that they're right.", "quantities": [{"quantity": "1000 over the mean static permittivity", "methods_and_checks": ["DFT in VASP at 0 K, in small ordered cells, from structures that the learned potential PET-MAD proposed. Each functional has its own relaxations. A ferroelectric cell's permittivity is that of one frozen domain. So a dopant or strain that makes it more polar can lower it here, and yet raise it at room temperature, by bringing the Curie point nearer. No such permittivity has a check against measurements. Of the checks against measurements that bear on such cells, r²SCAN+rVV10 passed 1 and missed 3, as the members' records say. It missed the check of changes with doping and alloying. A doped cell is one arrangement in one shape of cell, either of which can decide the sign of a change."], "members": [{"member": "Be", "note": "As the cell repeats, its added Be and W atoms form endless sheets of sites under 4 Å apart. By formal charges, its ions' shifts give a polarisation in µC/cm² of 12.9 in r²SCAN+rVV10, 12.6 in PBEsol and 11.9 in the LDA. Its own record lists a doubt.", "r²SCAN+rVV10": 27.8, "PBEsol": 25.6, "LDA": 29.2}, {"member": "Mg", "note": "As the cell repeats, its added Mg and W atoms form endless sheets of sites under 4 Å apart.", "r²SCAN+rVV10": 25.6, "PBEsol": 23.2, "LDA": 27.6}, {"member": "Zn", "note": "As the cell repeats, its added Zn and W atoms form endless sheets of sites under 4 Å apart.", "r²SCAN+rVV10": 24.6, "PBEsol": 22.9, "LDA": 27.3}], "agreement": {"margin": 0.4, "all methods": {"on_each_member's_sign": {"agree": 3, "disagree": 0}, "on_each_pair's_order": {"agree": 2, "disagree": 0, "too_close_to_tell": 1}}, "PBEsol against r²SCAN+rVV10": {"on_each_member's_sign": {"agree": 3, "disagree": 0}, "on_each_pair's_order": {"agree": 2, "disagree": 0, "too_close_to_tell": 1}, "mean_difference": -2.1, "mean_absolute_difference_as_percent_of_the_mean_size": 8.1, "mean_absolute_difference_in_changes_between_members_as_percent_of_their_mean_size": 21.9}, "LDA against r²SCAN+rVV10": {"on_each_member's_sign": {"agree": 3, "disagree": 0}, "on_each_pair's_order": {"agree": 2, "disagree": 0, "too_close_to_tell": 1}, "mean_difference": 2.03, "mean_absolute_difference_as_percent_of_the_mean_size": 7.8, "mean_absolute_difference_in_changes_between_members_as_percent_of_their_mean_size": 40.6}}}, {"quantity": "the permittivity between fields of ±1 MV/cm along the most polarisable axis", "methods_and_checks": ["DFT in VASP at 0 K, in small ordered cells, from structures that the learned potential PET-MAD proposed. Each functional has its own relaxations. Of the checks against measurements that bear on such cells, r²SCAN+rVV10 passed none and missed 1, as the members' records say. A doped cell is one arrangement in one shape of cell, either of which can decide the sign of a change."], "members": [{"member": "Be", "note": "As the cell repeats, its added Be and W atoms form endless sheets of sites under 4 Å apart. Its own record lists a doubt.", "r²SCAN+rVV10": 43.5, "PBEsol": 46.7, "LDA": 39.4}, {"member": "Mg", "note": "As the cell repeats, its added Mg and W atoms form endless sheets of sites under 4 Å apart.", "r²SCAN+rVV10": 47.1, "PBEsol": 52.3, "LDA": 43.1}, {"member": "Zn", "note": "As the cell repeats, its added Zn and W atoms form endless sheets of sites under 4 Å apart.", "r²SCAN+rVV10": 49.0, "PBEsol": 52.8, "LDA": 43.6}], "agreement": {"margin": 1.3, "all methods": {"on_each_member's_sign": {"agree": 3, "disagree": 0}, "on_each_pair's_order": {"agree": 2, "disagree": 0, "too_close_to_tell": 1}}, "PBEsol against r²SCAN+rVV10": {"on_each_member's_sign": {"agree": 3, "disagree": 0}, "on_each_pair's_order": {"agree": 2, "disagree": 0, "too_close_to_tell": 1}, "mean_difference": 4.07, "mean_absolute_difference_as_percent_of_the_mean_size": 8.7, "mean_absolute_difference_in_changes_between_members_as_percent_of_their_mean_size": 36.4}, "LDA against r²SCAN+rVV10": {"on_each_member's_sign": {"agree": 3, "disagree": 0}, "on_each_pair's_order": {"agree": 2, "disagree": 0, "too_close_to_tell": 1}, "mean_difference": -4.5, "mean_absolute_difference_as_percent_of_the_mean_size": 9.7, "mean_absolute_difference_in_changes_between_members_as_percent_of_their_mean_size": 25.5}}}, {"quantity": "the gap, in eV", "methods_and_checks": ["DFT in VASP at 0 K, in small ordered cells, from structures that the learned potential PET-MAD proposed. Each functional has its own relaxations, but for the hybrids and any G₀W₀, which are on the r²SCAN+rVV10 structures. Of the checks against measurements that bear on such cells, HSE06 passed 1 and missed none, as the members' records say. A doped cell is one arrangement in one shape of cell, either of which can decide the sign of a change."], "members": [{"member": "Be", "note": "As the cell repeats, its added Be and W atoms form endless sheets of sites under 4 Å apart. Its own record lists a doubt.", "r²SCAN+rVV10": 2.57, "PBEsol": 2.17, "LDA": 2.15, "HSE06": 3.7, "dielectric-dependent hybrid": 3.67}, {"member": "Mg", "note": "As the cell repeats, its added Mg and W atoms form endless sheets of sites under 4 Å apart.", "r²SCAN+rVV10": 2.57, "PBEsol": 2.16, "LDA": 2.15, "HSE06": 3.71, "dielectric-dependent hybrid": 3.66}, {"member": "Zn", "note": "As the cell repeats, its added Zn and W atoms form endless sheets of sites under 4 Å apart.", "r²SCAN+rVV10": 2.56, "PBEsol": 2.17, "LDA": 2.16, "HSE06": 3.7, "dielectric-dependent hybrid": 3.59}], "agreement": {"margin": 0.02, "all methods": {"on_each_member's_sign": {"agree": 3, "disagree": 0}, "on_each_pair's_order": {"agree": 0, "disagree": 0, "too_close_to_tell": 3}}, "PBEsol against r²SCAN+rVV10": {"on_each_member's_sign": {"agree": 3, "disagree": 0}, "on_each_pair's_order": {"agree": 0, "disagree": 0, "too_close_to_tell": 3}, "mean_difference": -0.4, "mean_absolute_difference_as_percent_of_the_mean_size": 15.6, "mean_absolute_difference_in_changes_between_members_as_percent_of_their_mean_size": null}, "LDA against r²SCAN+rVV10": {"on_each_member's_sign": {"agree": 3, "disagree": 0}, "on_each_pair's_order": {"agree": 0, "disagree": 0, "too_close_to_tell": 3}, "mean_difference": -0.413, "mean_absolute_difference_as_percent_of_the_mean_size": 16.1, "mean_absolute_difference_in_changes_between_members_as_percent_of_their_mean_size": null}, "HSE06 against r²SCAN+rVV10": {"on_each_member's_sign": {"agree": 3, "disagree": 0}, "on_each_pair's_order": {"agree": 0, "disagree": 0, "too_close_to_tell": 3}, "mean_difference": 1.14, "mean_absolute_difference_as_percent_of_the_mean_size": 44.3, "mean_absolute_difference_in_changes_between_members_as_percent_of_their_mean_size": null}, "dielectric-dependent hybrid against r²SCAN+rVV10": {"on_each_member's_sign": {"agree": 3, "disagree": 0}, "on_each_pair's_order": {"agree": 0, "disagree": 0, "too_close_to_tell": 3}, "mean_difference": 1.07, "mean_absolute_difference_as_percent_of_the_mean_size": 41.8, "mean_absolute_difference_in_changes_between_members_as_percent_of_their_mean_size": null}}}]}